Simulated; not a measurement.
{"formula": "K4LaPu3O12", "space_group": "I4/mmm", "property": "effective masses", "method": {"name": "r²SCAN without spin–orbit coupling or phonons, as the bare bands' conductivity masses, averaged over each edge's carriers at 300 K", "program": "The DFT code and BoltzTraP2 26.3.1"}, "notes": ["A carrier's mass is the harmonic mean over directions.", "The distance to the next band is the least at one k-point, among the states within 0.1 eV of the edge.", "A density-of-states mass is that of one band with both spins which would hold as many carriers.", "The moments are held in their order, which a real crystal may have lost at 300 K. Another order, even of nearly the same energy, can halve or double a heavy mass.", "Values are capped at 50 mₑ. A heavier mass is only rough, and the interpolation's noise can make it far too light.", "The calculated cell is nearly 4 copies of a smaller one. That folds the bands, so the next band can be the same one, brought from another wavevector.", "In reality an actinide's 5f bands are much changed by spin–orbit coupling and by correlation, which are left out, so the figures for any edge that is made of them are only a rough guide.", "The remaining notes are on the crystal's structure and ground state.", "A partly filled 5f shell has several states in r²SCAN, and a calculation can end in one that is up to 0.1 eV per atom above the lowest, with another gap and another ranking of the magnetic orders. An order of the 5f electrons can distort a crystal far more here than it really does: in our tests it strained a cubic one by 3.5%.", "r²SCAN puts the filled 5f levels of plutonium too high and the empty ones too low, so the real gap may be much wider than r²SCAN's, as it was by 1.5 to 2 eV in our tests of three dioxides.", "The ground state's two gaps alone don't show whether spin–orbit coupling has inverted the bands.", "With spin–orbit coupling a gap in r²SCAN is usually too narrow, unless the bands are inverted, so it needn't be nearer the real one than the gap without.", "r²SCAN can choose the wrong magnetic order, or give one to a crystal that really has none."], "caution": "Some of these results are doubtful; see the notes after them.", "structure": {"cell": {"a": 8.656, "c": 8.65}, "sites": [["K", "8f", 0.25, 0.25, 0.25], ["La", "2a", 0, 0, 0], ["Pu", "2b", 0, 0, 0.5], ["Pu", "4c", 0, 0.5, 0], ["O", "4d", 0, 0.5, 0.25], ["O", "4e", 0, 0, 0.2704], ["O", "8i", 0.2732, 0, 0], ["O", "8j", 0.2669, 0.5, 0]], "relaxed_in": "r²SCAN", "starting_structure": "a calculated one from the Alexandria database"}, "values": {"electron_mass_mₑ": 6.4, "electron_masses_by_direction_mₑ": {"in the ab plane": 4.4, "along c": "over 50"}, "electron_density_of_states_mass_mₑ": 5.3, "effective_density_of_conduction_states_at_300_K_per_cm3": 3.1e+20, "distance_to_the_next_conduction_band_of_its_spin_eV": 0.05, "distance_to_the_conduction_bottom_of_the_other_spin_eV": 0.15, "hole_mass_mₑ": 3.9, "hole_masses_by_direction_mₑ": {"in the ab plane": 8.8, "along c": 1.9}, "hole_density_of_states_mass_mₑ": 4.9, "effective_density_of_valence_states_at_300_K_per_cm3": 2.7e+20, "distance_to_the_next_valence_band_of_its_spin_eV": 0.27, "distance_to_the_valence_top_of_the_other_spin_eV": 1.4}, "ground_state": {"method": "r²SCAN", "program": "dft", "energy_above_hull_meV_per_atom": 37, "magnetic_order": "ferrimagnetic"}, "notes_on_the_results": {"notes": ["Spin–orbit coupling, which is left out, takes much of r²SCAN's gap, so the real masses may be far from these, and even several times lighter.", "Electrons: 4.38 mₑ in the ab plane and 71 along c, with a harmonic mean of 6.38. Their density-of-states mass, that of one band with both spins which would hold as many carriers as all their valleys do, is 5.29 mₑ. At the edge's own wavevector, the next band of its spin lies 0.18 eV higher. Among the states within 0.1 eV of the edge, that vertical distance falls to about 0.05 eV. The other spin's edge lies about 0.15 eV higher.", "The gap of these bands, 0.59 eV, is well under HSE06's, 2.12, so their edges may be other states than the real ones, or have other shapes.", "The remaining notes are on the crystal's structure and ground state.", "The crystal's relaxation began in space group Im-3m with 20 atoms in the primitive cell, and didn't keep that symmetry.", "The ground state's moments on plutonium are the spins alone, without the orbital moments that spin–orbit coupling brings. The real moments on plutonium, and their order, may be quite different, or they may vanish."], "on_the_method": {"known_error": "We have no test on magnets or on bands as narrow as its electrons' and holes', whose masses depend strongly on the functional, and whose real carriers often hop as small polarons."}}, "run_times": {"this_property": ["r²SCAN single point with band energies, 5 runs (20 atoms, 108 k-points, spin-polarised): from 31 s (bands at 27 k-points) to 2.1 min (bands at 320 k-points) on 16 vCPUs (Intel Xeon), summing to 6.6 min.", "BoltzTraP2, band interpolation and Boltzmann transport (20 atoms, 14 bands, 226 irreducible k-points): 8 s on 4 vCPUs (Intel Xeon).", "Together these used 1.8 vCPU-hours."]}}